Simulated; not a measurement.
{"formula": "Li2TlSb", "space_group": "Fm-3m", "property": "Bader charges", "method": {"name": "r²SCAN, with Bader's analysis of the density", "program": "our DFT code", "known_error": "In our tests on over 100 crystals, our DFT code's and VASP's mean charges of an element differed by 0.01 e in the median, and by about 0.3 e at most, in perchlorates, where our DFT code's match a calculation with all the electrons."}, "notes": ["A Bader charge is not an oxidation state: in a salt it's usually smaller, and in an alloy it also counts how the atoms share the space.", "Our own script averages the atoms' charges, and gives any maximum of the density on a bond between two like atoms of a non-metal or metalloid to those atoms.", "The values leave out spin–orbit coupling.", "The remaining notes are on the crystal's structure and ground state.", "The ground state's two gaps alone don't show whether spin–orbit coupling has inverted the bands.", "With spin–orbit coupling a gap in r²SCAN is usually too narrow, unless the bands are inverted, so it needn't be nearer the real one than the gap without."], "caution": "The crystal's structure or ground state is in some doubt; see the notes after the results.", "structure": {"cell": {"a": 7.047}, "sites": [["Li", "8c", 0.25, 0.25, 0.25], ["Tl", "4a", 0, 0, 0], ["Sb", "4b", 0.5, 0.5, 0.5]], "relaxed_in": "r²SCAN", "starting_structure": "a calculated one from the Alexandria database"}, "values": {"mean_charges_e": {"Li": 0.88, "Tl": -0.22, "Sb": -1.54}, "mean_basin_volumes_Å3": {"Li": 4.0, "Tl": 32.9, "Sb": 46.5}}, "ground_state": {"method": "r²SCAN", "program": "our DFT code", "energy_above_hull_meV_per_atom": 39, "magnetic_order": "none"}, "notes_on_the_results": {"notes": ["The remaining notes are on the crystal's structure and ground state.", "Without spin–orbit coupling, a narrow gap in r²SCAN of a compound of Sb, Te, Hg or Tl can be too wide as well as too narrow."]}, "run_times": {"this_property": ["Our DFT code, r²SCAN single point with Bader charges (4 atoms, 432 k-points): 7 s on 4 vCPUs (Intel Xeon)."]}}